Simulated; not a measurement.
{"material": "ZnS/GaAs₀.₂₅P₀.₇₅ on Hg₀.₀₆₂₅Zn₀.₉₃₇₅S(110)", "family": "junctions between semiconductors of different families", "design": {"substrate": "Hg0.0625Zn0.9375S", "face": "110", "first": "ZnS", "second": "GaAs0.25P0.75"}, "junction": "ZnS/GaAs₀.₂₅P₀.₇₅ on Hg₀.₀₆₂₅Zn₀.₉₃₇₅S(110)", "substrate": "Hg0.0625Zn0.9375S", "face": "110", "method": "VASP. Each layer is strained to the substrate's lattice and relaxed in r²SCAN+rVV10. Its band edges are HSE06's, plus the shift that spin–orbit coupling gives the valence edge in r²SCAN. A superlattice of the two, relaxed in r²SCAN, lines them up. An alloy's conduction edge is the centre of its lowest unfolded valley. Its valence edge comes from the centre of its cell's three top levels, split again by the standard three-band formula, with its parents' calculated splitting under this strain and the cell's own strength of spin–orbit coupling.", "check_against_measurements": {"summary": "Against 14 measured junctions between families, the barrier for holes missed by 0.38 eV on average and by up to 0.75. Ten have germanium or its tin alloy as one side, six of them from one laboratory, and all ten steps came out too large in size. Only two join a III–V to a II–VI, and both came out about 0.2 eV too small. The other two, with silicon and copper chloride, came out 0.6 eV too small, and silicon-rich layers were left out of these rules after that was seen. Ten were measured on (001), where the offset depends on the interface's make-up, and all were calculated on (110). Barriers for electrons missed by 0.34 on average, their changes were no better than predicting none, and the gaps weren't scored.", "properties": {"barrier for holes": {"bar": "missed, with values 0.38 eV off on average against a bar of 0.34, though its error in a change is 0.17 where predicting no change has 0.49", "least_change_taken_as_resolved": "0.65 eV"}}, "failed": {"barrier for electrons": "an error in a change of 0.34 eV, against a bar of 0.17 and 0.33 for predicting no change"}}, "limits": "The atoms are at rest and the interfaces abrupt. Each layer is taken as coherent and uniform, whether or not it could be grown so. This method's gaps are mostly too small, by up to about 0.3 eV in cubic III–V compounds, 0.5 in cubic II–VI ones and 0.9 in ZnO, so it can close a narrow gap that is really open. Real interfaces between families mix and dope each other, which is left out. Against the centre of the top levels in cells of 256 atoms, in r²SCAN without spin–orbit coupling, an alloy's valence edge was mostly within 0.04 eV, but up to 0.12 too low in alloys of very unlike anions, whose highest, partly localised level lay up to 0.18 above it. The small cell also mixes the valleys, so the conduction edge can lie 0.3 eV above the cell's lowest level, and is then uncertain by about 0.1.", "definition": "A barrier is the step in energy that a carrier meets in passing from the first layer into the second, as the mean of the superlattice's two interfaces. For electrons it is the second layer's conduction edge less the first's, and for holes the first layer's valence edge less the second's.", "barriers_eV": {"HSE06": {"electrons": -0.15, "holes": -1.313}, "HSE06 with spin–orbit coupling": {"electrons": -0.15, "holes": -1.34}}, "alignment_as_calculated": "of type I, with both carriers in the second layer, though its smaller barrier is near enough to zero for the method's error to change the type", "first_layer": {"material": "ZnS", "cell": "four atoms", "unstrained_a_by_Vegards_law_A": 5.371, "mean_strain_in_plane_percent": 0.63, "strain_along_growth_axis_percent": -0.48, "mean_tensile_stress_in_plane_GPa": 1.0, "mean_bond_lengths_A": {"Zn–S": 2.332}, "band_gap_eV": {"HSE06": 3.328, "HSE06 with spin–orbit coupling": 3.319}, "HSE06_valleys_above_conduction_edge_eV": {"Γ": [-0.0], "X": [0.97, 0.97, 0.99], "Δ": [1.12, 1.12, 1.14], "L": [1.15, 1.15, 1.24, 1.24]}, "r2SCAN_splitting_of_top_two_valence_bands_eV": 0.046, "structure_before_relaxing": {"cell_A": [[3.822, 0.0, 0.0], [0.0, 5.405, 0.0], [0.0, 0.0, 3.784]], "symbols": ["Zn", "S", "Zn", "S"], "positions_A": [[0.0, 0.0, 0.946], [0.0, 1.351, 2.838], [1.911, 2.702, 2.838], [1.911, 4.054, 0.946]]}, "structure_after_relaxing": {"cell_A": [[3.822, 0.0, 0.0], [0.0, 5.405, 0.0], [0.0, 0.0, 3.78]], "symbols": ["Zn", "S", "Zn", "S"], "positions_A": [[-0.0, -0.005, 0.945], [0.0, 1.356, 2.835], [1.911, 2.697, 2.835], [1.911, 4.059, 0.945]]}}, "second_layer": {"material": "GaAs0.25P0.75", "cell": "one special quasirandom structure of 32 atoms", "unstrained_a_by_Vegards_law_A": 5.489, "mean_strain_in_plane_percent": -1.53, "strain_along_growth_axis_percent": 0.84, "mean_tensile_stress_in_plane_GPa": -3.0, "mean_bond_lengths_A": {"Ga–As": 2.407, "Ga–P": 2.344}, "band_gap_eV": {"HSE06": 1.865, "HSE06 with spin–orbit coupling": 1.829}, "HSE06_valleys_above_conduction_edge_eV": {"X": [0.21, 0.21, 0.0], "Δ": [0.2, 0.2, 0.03], "L": [0.55, 0.55, 0.27, 0.27], "Γ": [0.68]}, "splitting_of_top_two_valence_bands_from_its_parents_under_this_strain_eV": 0.081, "small_cells_own_highest_level_above_the_valence_edge_eV": -0.01, "structure_before_relaxing": {"cell_A": [[7.644, 0.0, 0.0], [0.0, 10.81, 0.0], [0.0, 0.0, 7.835]], "symbols": ["Ga", "As", "Ga", "As", "Ga", "P", "Ga", "P", "Ga", "P", "Ga", "As", "Ga", "P", "Ga", "As", "Ga", "P", "Ga", "P", "Ga", "P", "Ga", "P", "Ga", "P", "Ga", "P", "Ga", "P", "Ga", "P"], "positions_A": [[0.0, 0.0, 0.979], [0.0, 1.351, 2.938], [1.911, 2.702, 2.938], [1.911, 4.054, 0.979], [0.0, 0.0, 4.897], [0.0, 1.351, 6.855], [1.911, 2.702, 6.855], [1.911, 4.054, 4.897], [0.0, 5.405, 0.979], [0.0, 6.756, 2.938], [1.911, 8.108, 2.938], [1.911, 9.459, 0.979], [0.0, 5.405, 4.897], [0.0, 6.756, 6.855], [1.911, 8.108, 6.855], [1.911, 9.459, 4.897], [3.822, 0.0, 0.979], [3.822, 1.351, 2.938], [5.733, 2.702, 2.938], [5.733, 4.054, 0.979], [3.822, 0.0, 4.897], [3.822, 1.351, 6.855], [5.733, 2.702, 6.855], [5.733, 4.054, 4.897], [3.822, 5.405, 0.979], [3.822, 6.756, 2.938], [5.733, 8.108, 2.938], [5.733, 9.459, 0.979], [3.822, 5.405, 4.897], [3.822, 6.756, 6.855], [5.733, 8.108, 6.855], [5.733, 9.459, 4.897]]}, "structure_after_relaxing": {"cell_A": [[7.644, 0.0, 0.0], [0.0, 10.81, 0.0], [0.0, 0.0, 7.827]], "symbols": ["Ga", "As", "Ga", "As", "Ga", "P", "Ga", "P", "Ga", "P", "Ga", "As", "Ga", "P", "Ga", "As", "Ga", "P", "Ga", "P", "Ga", "P", "Ga", "P", "Ga", "P", "Ga", "P", "Ga", "P", "Ga", "P"], "positions_A": [[-0.044, 0.01, 0.932], [-0.018, 1.352, 2.942], [1.955, 2.715, 2.982], [1.917, 4.053, 0.972], [-0.052, -0.002, 4.936], [-0.021, 1.357, 6.841], [1.914, 2.678, 6.805], [1.918, 4.06, 4.901], [-0.049, 5.438, 0.979], [-0.024, 6.735, 2.942], [1.909, 8.043, 2.935], [1.918, 9.44, 0.972], [-0.01, 5.403, 4.892], [-0.024, 6.735, 6.843], [1.917, 8.033, 6.85], [1.919, 9.439, 4.899], [3.866, 0.045, 0.977], [3.846, 1.353, 2.943], [5.693, 2.771, 2.937], [5.726, 4.054, 0.971], [3.874, 0.034, 4.894], [3.842, 1.353, 6.842], [5.729, 2.733, 6.846], [5.726, 4.056, 4.899], [3.87, 5.448, 0.972], [3.844, 6.737, 2.942], [5.733, 8.128, 2.941], [5.725, 9.439, 0.971], [3.832, 5.415, 4.899], [3.845, 6.735, 6.842], [5.725, 8.118, 6.843], [5.724, 9.435, 4.899]]}}, "superlattice_before_relaxing": {"cell_A": [[7.644, 0.0, 0.0], [0.0, 10.81, 0.0], [0.0, 0.0, 30.774]], "symbols": ["Zn", "S", "Zn", "S", "Zn", "S", "Zn", "S", "Zn", "S", "Zn", "S", "Zn", "S", "Zn", "S", "Zn", "S", "Zn", "S", "Zn", "S", "Zn", "S", "Zn", "S", "Zn", "S", "Zn", "S", "Zn", "S", "Zn", "S", "Zn", "S", "Zn", "S", "Zn", "S", "Zn", "S", "Zn", "S", "Zn", "S", "Zn", "S", "Zn", "S", "Zn", "S", "Zn", "S", "Zn", "S", "Zn", "S", "Zn", "S", "Zn", "S", "Zn", "S", "Ga", "As", "Ga", "As", "Ga", "P", "Ga", "P", "Ga", "P", "Ga", "As", "Ga", "P", "Ga", "As", "Ga", "P", "Ga", "P", "Ga", "P", "Ga", "P", "Ga", "P", "Ga", "P", "Ga", "P", "Ga", "P", "Ga", "As", "Ga", "As", "Ga", "P", "Ga", "P", "Ga", "P", "Ga", "As", "Ga", "P", "Ga", "As", "Ga", "P", "Ga", "P", "Ga", "P", "Ga", "P", "Ga", "P", "Ga", "P", "Ga", "P", "Ga", "P"], "positions_A": [[0.0, 10.805, 0.945], [0.0, 1.356, 2.835], [1.911, 2.697, 2.835], [1.911, 4.059, 0.945], [0.0, 10.805, 4.725], [0.0, 1.356, 6.614], [1.911, 2.697, 6.614], [1.911, 4.059, 4.725], [0.0, 10.805, 8.504], [0.0, 1.356, 10.394], [1.911, 2.697, 10.394], [1.911, 4.059, 8.504], [0.0, 10.805, 12.284], [0.0, 1.356, 14.174], [1.911, 2.697, 14.174], [1.911, 4.059, 12.284], [0.0, 5.4, 0.945], [0.0, 6.761, 2.835], [1.911, 8.102, 2.835], [1.911, 9.464, 0.945], [0.0, 5.4, 4.725], [0.0, 6.761, 6.614], [1.911, 8.102, 6.614], [1.911, 9.464, 4.725], [0.0, 5.4, 8.504], [0.0, 6.761, 10.394], [1.911, 8.102, 10.394], [1.911, 9.464, 8.504], [0.0, 5.4, 12.284], [0.0, 6.761, 14.174], [1.911, 8.102, 14.174], [1.911, 9.464, 12.284], [3.822, 10.805, 0.945], [3.822, 1.356, 2.835], [5.733, 2.697, 2.835], [5.733, 4.059, 0.945], [3.822, 10.805, 4.725], [3.822, 1.356, 6.614], [5.733, 2.697, 6.614], [5.733, 4.059, 4.725], [3.822, 10.805, 8.504], [3.822, 1.356, 10.394], [5.733, 2.697, 10.394], [5.733, 4.059, 8.504], [3.822, 10.805, 12.284], [3.822, 1.356, 14.174], [5.733, 2.697, 14.174], [5.733, 4.059, 12.284], [3.822, 5.4, 0.945], [3.822, 6.761, 2.835], [5.733, 8.102, 2.835], [5.733, 9.464, 0.945], [3.822, 5.4, 4.725], [3.822, 6.761, 6.614], [5.733, 8.102, 6.614], [5.733, 9.464, 4.725], [3.822, 5.4, 8.504], [3.822, 6.761, 10.394], [5.733, 8.102, 10.394], [5.733, 9.464, 8.504], [3.822, 5.4, 12.284], [3.822, 6.761, 14.174], [5.733, 8.102, 14.174], [5.733, 9.464, 12.284], [7.6, 0.01, 16.051], [7.625, 1.352, 18.06], [1.955, 2.715, 18.1], [1.917, 4.053, 16.09], [7.592, 10.808, 20.055], [7.623, 1.357, 21.959], [1.914, 2.678, 21.924], [1.918, 4.06, 20.02], [7.595, 5.438, 16.098], [7.62, 6.735, 18.061], [1.909, 8.043, 18.054], [1.918, 9.44, 16.091], [7.634, 5.403, 20.011], [7.62, 6.735, 21.962], [1.917, 8.033, 21.969], [1.919, 9.439, 20.018], [3.866, 0.045, 16.096], [3.846, 1.353, 18.062], [5.693, 2.771, 18.056], [5.726, 4.054, 16.09], [3.874, 0.034, 20.013], [3.842, 1.353, 21.961], [5.729, 2.733, 21.965], [5.726, 4.056, 20.018], [3.87, 5.448, 16.091], [3.844, 6.737, 18.06], [5.733, 8.128, 18.06], [5.725, 9.439, 16.09], [3.832, 5.415, 20.017], [3.845, 6.735, 21.961], [5.725, 8.118, 21.962], [5.724, 9.435, 20.018], [7.6, 0.01, 23.879], [7.625, 1.352, 25.888], [1.955, 2.715, 25.928], [1.917, 4.053, 23.918], [7.592, 10.808, 27.883], [7.623, 1.357, 29.787], [1.914, 2.678, 29.751], [1.918, 4.06, 27.847], [7.595, 5.438, 23.925], [7.62, 6.735, 25.888], [1.909, 8.043, 25.881], [1.918, 9.44, 23.918], [7.634, 5.403, 27.839], [7.62, 6.735, 29.789], [1.917, 8.033, 29.796], [1.919, 9.439, 27.845], [3.866, 0.045, 23.924], [3.846, 1.353, 25.889], [5.693, 2.771, 25.883], [5.726, 4.054, 23.917], [3.874, 0.034, 27.84], [3.842, 1.353, 29.788], [5.729, 2.733, 29.793], [5.726, 4.056, 27.846], [3.87, 5.448, 23.918], [3.844, 6.737, 25.888], [5.733, 8.128, 25.887], [5.725, 9.439, 23.918], [3.832, 5.415, 27.845], [3.845, 6.735, 29.789], [5.725, 8.118, 29.79], [5.724, 9.435, 27.845]]}, "superlattice_after_relaxing": {"cell_A": [[7.644, 0.0, 0.0], [0.0, 10.81, 0.0], [0.0, 0.0, 30.774]], "symbols": ["Zn", "S", "Zn", "S", "Zn", "S", "Zn", "S", "Zn", "S", "Zn", "S", "Zn", "S", "Zn", "S", "Zn", "S", "Zn", "S", "Zn", "S", "Zn", "S", "Zn", "S", "Zn", "S", "Zn", "S", "Zn", "S", "Zn", "S", "Zn", "S", "Zn", "S", "Zn", "S", "Zn", "S", "Zn", "S", "Zn", "S", "Zn", "S", "Zn", "S", "Zn", "S", "Zn", "S", "Zn", "S", "Zn", "S", "Zn", "S", "Zn", "S", "Zn", "S", "Ga", "As", "Ga", "As", "Ga", "P", "Ga", "P", "Ga", "P", "Ga", "As", "Ga", "P", "Ga", "As", "Ga", "P", "Ga", "P", "Ga", "P", "Ga", "P", "Ga", "P", "Ga", "P", "Ga", "P", "Ga", "P", "Ga", "As", "Ga", "As", "Ga", "P", "Ga", "P", "Ga", "P", "Ga", "As", "Ga", "P", "Ga", "As", "Ga", "P", "Ga", "P", "Ga", "P", "Ga", "P", "Ga", "P", "Ga", "P", "Ga", "P", "Ga", "P"], "positions_A": [[0.002, 10.803, 0.882], [0.001, 1.268, 2.84], [1.911, 2.604, 2.816], [1.909, 3.997, 0.931], [-0.0, 10.715, 4.718], [-0.001, 1.267, 6.609], [1.911, 2.608, 6.591], [1.911, 3.973, 4.701], [-0.002, 10.714, 8.5], [0.0, 1.267, 10.389], [1.91, 2.609, 10.372], [1.911, 3.969, 8.483], [-0.005, 10.707, 12.273], [-0.022, 1.295, 14.152], [1.912, 2.642, 14.174], [1.909, 3.969, 12.255], [-0.001, 5.383, 0.877], [-0.0, 6.676, 2.828], [1.911, 8.012, 2.827], [1.91, 9.412, 0.955], [-0.001, 5.313, 4.711], [-0.001, 6.669, 6.608], [1.911, 8.009, 6.595], [1.911, 9.377, 4.711], [-0.002, 5.31, 8.504], [0.0, 6.67, 10.398], [1.911, 8.011, 10.364], [1.911, 9.375, 8.48], [-0.005, 5.303, 12.288], [-0.022, 6.702, 14.174], [1.914, 8.043, 14.149], [1.91, 9.377, 12.24], [3.82, 10.802, 0.865], [3.821, 1.267, 2.828], [5.733, 2.599, 2.821], [5.734, 3.998, 0.943], [3.822, 10.717, 4.713], [3.823, 1.266, 6.608], [5.733, 2.61, 6.596], [5.733, 3.971, 4.704], [3.823, 10.716, 8.503], [3.821, 1.266, 10.398], [5.733, 2.605, 10.385], [5.733, 3.966, 8.492], [3.826, 10.708, 12.287], [3.843, 1.292, 14.177], [5.731, 2.707, 14.235], [5.734, 3.965, 12.267], [3.823, 5.374, 0.886], [3.822, 6.675, 2.831], [5.732, 8.013, 2.812], [5.733, 9.412, 0.924], [3.823, 5.313, 4.713], [3.823, 6.669, 6.608], [5.732, 8.013, 6.595], [5.732, 9.375, 4.703], [3.823, 5.309, 8.502], [3.821, 6.669, 10.395], [5.732, 8.01, 10.387], [5.732, 9.37, 8.492], [3.826, 5.297, 12.281], [3.843, 6.703, 14.154], [5.729, 8.112, 14.233], [5.733, 9.374, 12.268], [7.606, 0.017, 16.128], [7.626, 1.451, 18.066], [1.956, 2.817, 18.119], [1.919, 4.091, 16.08], [7.592, 10.9, 20.061], [7.623, 1.448, 21.967], [1.914, 2.768, 21.944], [1.917, 4.149, 20.043], [7.603, 5.454, 16.18], [7.622, 6.83, 18.079], [1.909, 8.143, 18.061], [1.922, 9.471, 16.058], [7.635, 5.493, 20.025], [7.622, 6.828, 21.97], [1.918, 8.127, 21.987], [1.919, 9.53, 20.032], [3.86, 0.054, 16.187], [3.845, 1.452, 18.079], [5.692, 2.873, 18.075], [5.724, 4.107, 16.09], [3.874, 0.125, 20.025], [3.843, 1.446, 21.969], [5.73, 2.824, 21.984], [5.727, 4.146, 20.04], [3.862, 5.474, 16.164], [3.843, 6.832, 18.077], [5.733, 8.222, 18.09], [5.722, 9.483, 16.109], [3.831, 5.503, 20.031], [3.844, 6.827, 21.971], [5.726, 8.206, 21.983], [5.725, 9.526, 20.044], [7.6, 0.098, 23.883], [7.622, 1.437, 25.893], [1.954, 2.797, 25.943], [1.916, 4.143, 23.937], [7.595, 10.904, 27.893], [7.638, 1.408, 29.818], [1.912, 2.726, 29.717], [1.918, 4.155, 27.857], [7.596, 5.53, 23.928], [7.619, 6.828, 25.884], [1.91, 8.133, 25.906], [1.92, 9.531, 23.94], [7.639, 5.503, 27.829], [7.636, 6.777, 29.798], [1.915, 8.083, 29.792], [1.921, 9.533, 27.874], [3.866, 0.136, 23.926], [3.848, 1.444, 25.884], [5.694, 2.862, 25.894], [5.726, 4.148, 23.931], [3.872, 0.134, 27.833], [3.828, 1.405, 29.793], [5.732, 2.735, 29.731], [5.725, 4.153, 27.857], [3.868, 5.539, 23.926], [3.846, 6.829, 25.89], [5.733, 8.221, 25.898], [5.724, 9.532, 23.931], [3.827, 5.517, 27.846], [3.83, 6.775, 29.818], [5.728, 8.112, 29.733], [5.723, 9.526, 27.861]]}, "run_times": ["r²SCAN+rVV10 relaxation of a strained layer in VASP, 2 runs (4 to 32 atoms): 122 to 1,019 s each on 16 vCPUs (AMD EPYC, Intel Xeon).", "r²SCAN and HSE06 levels of a strained layer in VASP, 2 runs (4 to 32 atoms): 64 to 1,250 s each on 16 vCPUs (Intel Xeon).", "r²SCAN levels of a strained layer, without and with spin–orbit coupling, in VASP, 2 runs (4 to 32 atoms): 43 to 856 s each on 16 vCPUs (AMD EPYC, Intel Xeon).", "r²SCAN relaxation of the superlattice in VASP (128 atoms): 2,212 s on 60 vCPUs (AMD EPYC)."]}